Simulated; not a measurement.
{"formula": "Hf3IrCu2", "space_group": "P-3m1", "property": "Mössbauer parameters", "of": {"nucleus": "193Ir"}, "method": {"name": "r²SCAN", "program": "dft", "known_error": "These runs use's own PAW data, which differ from the ground state's."}, "notes": ["Spin–orbit coupling is left out, which can move the gradients at and beside Hf and Ir. In our tests it moved some heavy elements' by next to nothing, and Bi's in Bi₂Se₃ by over half."], "structure": {"cell": {"a": 4.566, "c": 5.638}, "sites": [["Hf", "1a", 0, 0, 0], ["Hf", "2d", "1/3", "2/3", 0.3345], ["Ir", "1b", 0, 0, 0.5], ["Cu", "2d", "1/3", "2/3", 0.8513]], "relaxed_in": "r²SCAN", "starting_structure": "a calculated one from the Alexandria database"}, "values": {"sites": {"Ir": {"isomer_shift_mm_per_s": 2.3, "quadrupole_splitting_mm_per_s": 0.89, "Vzz_1e21_V_per_m2": 5.78, "asymmetry": 0, "Vzz_axis": "along c (towards a neighbouring Hf)"}}}, "ground_state": {"method": "r²SCAN", "program": "dft", "energy_above_hull_meV_per_atom": 29, "magnetic_order": "none"}, "notes_on_the_results": {"notes": ["The parameters are for atoms at rest. Velocities are for the γ ray of 73 keV. The splitting has the sign of eQVzz, for the ground level's tabulated quadrupole moment Q of +751 mb (Stone, IAEA, INDC(NDS)-0833, 2021).", "By Löwdin's projections in the DFT code, Ir's d orbitals hold 7.93 electrons, and dxy + dx²−y² − (dxz + dyz)/2 − dz² is −0.01, with z along the axis of Vzz. These counts move charge from anions to cations, so they compare only between sites with like neighbours, and to about 0.03 electron. A positive imbalance makes Vzz more positive, but uneven p orbitals, which aren't counted, often outweigh it.", "The isomer shift is against Ir metal, from the density at the nucleus by a straight line that is fitted to the measured shifts of 7 sites. So few sites make the known error itself unsure, and five of them are complex ions, which we calculated in salts of our own choice."]}, "run_times": {"this_property": ["r²SCAN single point with electric field gradients (6 atoms, 3,888 k-points): 3.3 min on 4 vCPUs (Intel Xeon).", "r²SCAN single point with electric field gradients on a coarser k-mesh as a check (6 atoms, 2,112 k-points): 73 s on 4 vCPUs (Intel Xeon).", "r²SCAN single point (6 atoms, 972 k-points): 21 s on 4 vCPUs (AMD EPYC).", "Together these used 20 vCPU-minutes."]}}